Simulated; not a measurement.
{"formula": "ZnS2O6F2", "space_group": "P-3", "property": "lattice thermal conductivity", "of": {"temperature_K": 300}, "method": {"name": "the phonons' Boltzmann equation with three-phonon, four-phonon and isotope scattering, and wave-like tunnelling between branches, on forces from r²SCAN+rVV10", "program": "The DFT code, and phono3py 4.13, with our own scripts for the force constants, the four-phonon rates and the isotopes' scattering", "known_error": "In our test of r²SCAN+rVV10 near 300 K on 14 crystals of layers or chains, and none of molecules, it was typically a factor of 1.4 from the measured value, and mostly too high. Our first tests had four-phonon rates from the quartic constants alone. With this record's method, on r²SCAN's or r²SCAN+rVV10's forces from the DFT code, 68 crystals' conductivities near 300 K lay a median of 12% above their measured values, and missed them by a factor of 1.3 on average. Most of those have no molecular ion."}, "notes": ["The crystal is taken as perfectly ordered, and any mixing of its elements on one kind of site, as in a solid solution, would usually lower the conductivity, and greatly if their masses differ widely.", "The conductivity is a mean over directions, for the perfect lattice as it is at 0 K, whether or not that survives to this temperature.", "The force constants were fitted to the forces in 128 randomly displaced supercells, with Born charges found by perturbation theory with r²SCAN.", "Across weak bonds the value is the least sure: in three layered crystals, other random supercells moved it by 11 to 24%, and the ratio of the best direction to the worst by up to 37%.", "The strongest bonds set the cubic forces' share, which says little of a loosely held atom.", "The carriers' medians are weighted by the heat that each mode carries, and that of the free path needn't be the product of the other two. These medians follow whichever modes still carry the heat, so more scattering can raise them.", "The carriers' speed along a direction is only its part that way, and the figures that name no direction are of the mean.", "Branches are counted from the lowest at each wavevector.", "The phonons' mesh has 847 wavevectors, and a listed mode's share of the heat is that of all its equivalent wavevectors together. The modes nearest Γ also stand for the longer waves that the mesh misses, so their shares, and those of the lowest frequencies, depend on the mesh.", "Tunnelling between branches is in the conductivity, and is left out of the shares of the heat and of the medians.", "Wavevectors q are in the reciprocal axes of the conventional cell.", "The remaining notes are on the crystal's structure and ground state.", "The gap in r²SCAN+rVV10 is typically 20 to 30% too narrow, by our tests."], "structure": {"cell": {"a": 4.936, "c": 6.68}, "sites": [["Zn", "1a", 0, 0, 0], ["S", "2d", "1/3", "2/3", 0.2323], ["O", "6g", 0.0656, 0.3668, 0.1819], ["F", "2d", "1/3", "2/3", 0.4653]], "relaxed_in": "r²SCAN+rVV10", "starting_structure": "a calculated one from the Alexandria database"}, "values": {"conductivity_W_per_m_K": 1.9, "conductivity_by_axis_W_per_m_K": {"a": 2.5, "b": 2.5, "c": 0.83}, "isotopically_pure_conductivity_W_per_m_K": 2.0, "conductivity_in_100_nm_grains_W_per_m_K": 1.7, "conductivity_by_axis_within_one_100_nm_grain_W_per_m_K": {"a": 2.1, "b": 2.1, "c": 0.72}, "frequency_below_which_heat_is_carried_in_100_nm_grains_cm-1": {"50%": 61, "90%": 166}, "percent_of_heat_by_the_lowest_three_branches_in_100_nm_grains": 77, "lattice_thermal_diffusivity_mm2_per_s": 0.91, "isochoric_heat_capacity_MJ_per_m3_K": 2.12, "heat_carriers": {"median_free_path_nm": 8.9, "median_speed_km_per_s": 2.3, "median_lifetime_ps": 3.7, "percent_of_heat_capacity_that_carries_half_the_heat": 1.9}, "heat_carriers_along_the_best_direction": {"median_speed_km_per_s": 1.9, "median_lifetime_ps": 3.6, "percent_of_heat_capacity_that_carries_half_the_heat": 1.2}, "heat_carriers_along_the_worst_direction": {"median_speed_km_per_s": 1.3, "median_lifetime_ps": 6.4, "percent_of_heat_capacity_that_carries_half_the_heat": 0.48}, "frequency_below_which_heat_is_carried_cm-1": {"50%": 56, "90%": 152}, "percent_of_heat_by_frequency_cm-1": {"0 to 50": 44, "50 to 100": 36, "100 to 150": 10, "150 to 200": 3, "200 to 250": 2, "250 to 300": 1, "over 300": 4}, "percent_of_heat_by_branch": {"1": 19, "2": 35, "3": 27, "4": 2, "5": 2, "6": 1, "7 to 33": 15}, "modes_that_carry_the_most_heat": [{"branch": 3, "at": "q = (1/11, 0, 0)", "equivalent_wavevectors": 6, "frequency_cm-1": 31, "speed_km_per_s": 4.4, "lifetime_ps": 15, "percent_of_heat": 6.1}, {"branch": 2, "at": "q = (1/11, 0, 0)", "equivalent_wavevectors": 6, "frequency_cm-1": 21, "speed_km_per_s": 3.0, "lifetime_ps": 28, "percent_of_heat": 5.2}, {"branch": 2, "at": "q = (0, 1/11, 1/7)", "equivalent_wavevectors": 6, "frequency_cm-1": 23, "speed_km_per_s": 2.3, "lifetime_ps": 22, "percent_of_heat": 2.3}, {"branch": 1, "at": "q = (1/11, 0, 0)", "equivalent_wavevectors": 6, "frequency_cm-1": 16, "speed_km_per_s": 2.3, "lifetime_ps": 20, "percent_of_heat": 2.3}, {"branch": 3, "at": "q = (1/11, 0, 1/7)", "equivalent_wavevectors": 6, "frequency_cm-1": 36, "speed_km_per_s": 3.6, "lifetime_ps": 8.7, "percent_of_heat": 2.1}, {"branch": 3, "at": "q = (0, 1/11, 1/7)", "equivalent_wavevectors": 6, "frequency_cm-1": 40, "speed_km_per_s": 3.9, "lifetime_ps": 5.0, "percent_of_heat": 1.5}, {"branch": 3, "at": "q = (1/11, 1/11, 0)", "equivalent_wavevectors": 6, "frequency_cm-1": 52, "speed_km_per_s": 3.9, "lifetime_ps": 5.9, "percent_of_heat": 1.5}, {"branch": 2, "at": "q = (1/11, 0, 1/7)", "equivalent_wavevectors": 6, "frequency_cm-1": 29, "speed_km_per_s": 2.9, "lifetime_ps": 8.8, "percent_of_heat": 1.4}], "heat_capacity_weighted_anharmonic_linewidth_percent_of_frequency": 3.1, "cubic_forces_at_classical_thermal_displacements_percent_of_harmonic": 13, "four_phonon_percent_of_heat_carrying_phonons_scattering": 10, "tunnelling_percent_of_conductivity": 11}, "ground_state": {"method": "r²SCAN+rVV10", "program": "dft", "energy_above_hull_meV_per_atom": 0, "magnetic_order": "none"}, "notes_on_the_results": {"notes": ["The isotopes' scattering is by Tamura's formula, with each atom's density of modes from our own sum over 30,303 wavevectors, in place of phono3py's widths.", "The four-phonon rates are our own sum of the golden rule. Beside the quartic constants, their amplitude has the cubic ones in second order, which cancel much of the quartic term where stiff bonds swing.", "Resonances, which the three-phonon rates already count, are subtracted from the four-phonon ones, and a rate that then falls below zero is set to zero.", "The conductivity would be 10% higher without four-phonon scattering, and 2% lower in the relaxation-time approximation.", "Our own correction for the longest sound waves, which phono3py's mesh samples poorly, gives 10% of the conductivity.", "The grains' walls are taken to scatter every phonon. The conductivity in grains includes 0.21 W/(m K) of tunnelling, which was calculated again with the walls' scattering added to the modes' widths. The values by axis within one grain include tunnelling.", "Tunnelling isn't calculated again for the mean values without four-phonon scattering and with one isotope of each element, but is held at 0.21 W/(m K).", "By the fitted force constants, the lowest optical mode at Γ is 105 cm⁻¹, moving the atoms mostly perpendicular to c, with 58% of its kinetic energy on O, 21% on F and 21% on S; and the lowest mode of the waves that double the cell, at A, is 41 cm⁻¹, moving the atoms mostly perpendicular to c, with 42% of its kinetic energy on O, 26% on Zn and 25% on S. A mode can be low because its atoms are heavy, so these shares needn't show which atom is held most loosely.", "A separate calculation of its harmonic spectrum, by frozen waves, found no imaginary mode at its own wavevectors."]}, "run_times": {"this_property": ["Drawing of randomly displaced supercells: 2 s on 4 vCPUs (Intel Xeon).", "r²SCAN+rVV10 single point, 54 runs: from 8 s (33 atoms, 6 k-points) to 19 s (44 atoms, 6 k-points) on 4 vCPUs, summing to 13 min.", "r²SCAN+rVV10 single point, 78 runs: from 7 s (44 atoms, 2×2×2 k-mesh) to 15 s (55 atoms, 2×2×2 k-mesh) on 16 vCPUs (AMD EPYC), summing to 12 min.", "r²SCAN DFPT permittivity and Born charges with their ground state (11 atoms, 81 k-points, further k-points of its own for the field's response): 7 s on 16 vCPUs (AMD EPYC).", "phono3py and our own script, phonon Boltzmann transport with three-phonon scattering and randomly sampled four-phonon processes, after a fit of force constants to given forces (11 atoms, 847 three-phonon q-points): 12 min on 16 vCPUs (AMD EPYC).", "Together these used 7.5 vCPU-hours."]}}